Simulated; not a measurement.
{"formula": "Na2SrPuS4", "space_group": "P2/m", "property": "effective masses", "method": {"name": "r²SCAN without spin–orbit coupling or phonons, as the bare bands' conductivity masses, averaged over each edge's carriers at 300 K", "program": "The DFT code and BoltzTraP2 26.3.1", "known_error": "We have no test on magnets or on bands as narrow as its electrons', whose masses depend strongly on the functional, and whose real carriers often hop as small polarons."}, "notes": ["A carrier's mass is the harmonic mean over directions.", "The distance to the next band is the least at one k-point, among the states within 0.1 eV of the edge.", "A density-of-states mass is that of one band with both spins which would hold as many carriers.", "The moments are held in their order, which a real crystal may have lost at 300 K. Another order, even of nearly the same energy, can halve or double a heavy mass.", "In reality an actinide's 5f bands are much changed by spin–orbit coupling and by correlation, which are left out, so the figures for any edge that is made of them are only a rough guide.", "Coordinates of k are in the reciprocal axes of the conventional cell.", "The remaining notes are on the crystal's structure and ground state.", "A partly filled 5f shell has several states in r²SCAN, and a calculation can end in one that is up to 0.1 eV per atom above the lowest, with another gap and another ranking of the magnetic orders.", "r²SCAN puts the filled 5f levels of plutonium too high and the empty ones too low, so the real gap may be much wider than r²SCAN's.", "r²SCAN can choose the wrong magnetic order, or give one to a crystal that really has none."], "caution": "Some of these results are doubtful; see the notes after them.", "structure": {"cell": {"a": 6.996, "b": 4.127, "c": 7.176, "beta": 109.68}, "sites": [["Na", "1a", 0, 0, 0], ["Na", "1f", 0, 0.5, 0.5], ["Sr", "1e", 0.5, 0.5, 0], ["Pu", "1g", 0.5, 0, 0.5], ["S", "2m", 0.2667, 0, 0.7272], ["S", "2n", 0.2712, 0.5, 0.2771]], "relaxed_in": "r²SCAN", "starting_structure": "a calculated one from the Alexandria database"}, "values": {"electron_mass_mₑ": 3.6, "electron_masses_by_direction_mₑ": {"along b": 2.4, "along c": 2.5, "normal to the bc plane": 32}, "electron_density_of_states_mass_mₑ": 2.9, "effective_density_of_conduction_states_at_300_K_per_cm3": 1.2e+20, "conduction_bottom_at": "zone-boundary point k = (0.5, 0.5, 0)", "distance_to_the_next_conduction_band_of_its_spin_eV": 0.06, "distance_to_the_conduction_bottom_of_the_other_spin_eV": 1.31, "hole_mass_mₑ": 1.7, "hole_masses_by_direction_mₑ": {"along b": 0.79, "at 6° from [10−1]": 2.8, "at 4° from [101]": 6.1}, "hole_density_of_states_mass_mₑ": 3.3, "effective_density_of_valence_states_at_300_K_per_cm3": 1.5e+20, "valence_top_at": "Γ", "distance_to_the_next_valence_band_of_its_spin_eV": 0.0, "distance_to_the_valence_top_of_the_other_spin_eV": 0.35}, "ground_state": {"method": "r²SCAN", "program": "dft", "energy_above_hull_meV_per_atom": 37, "magnetic_order": "ferromagnetic", "kind_of_order_is_decided_in_this_method": false}, "notes_on_the_results": {"notes": ["HSE06 puts the conduction bottom at zone-boundary point k = (0, 0.5, 0), so the electrons' masses may differ from these.", "The gap of these bands, 0.63 eV, is well under HSE06's, 1.55, so their edges may be other states than the real ones, or have other shapes.", "The remaining notes are on the crystal's structure and ground state.", "The ground state's moments on plutonium are the spins alone, without the orbital moments that spin–orbit coupling brings. The real moments on plutonium, and their order, may be quite different, or they may vanish.", "The magnetic order is undecided, since the lowest states are too close to rank with confidence."]}, "run_times": {"this_property": ["r²SCAN single point with band energies, 5 runs (8 atoms, 240 k-points, spin-polarised): from 25 s (bands at 78 k-points) to 53 s (bands at 320 k-points) on 16 vCPUs (Intel Xeon), summing to 3.3 min.", "BoltzTraP2, band interpolation and Boltzmann transport (8 atoms, 7 bands, 586 irreducible k-points): 6 s on 4 vCPUs (AMD EPYC).", "Together these used 53 vCPU-minutes."]}}